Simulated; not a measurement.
{"material": "amorphous Sc₀.₈Ta₀.₂O₁.₇ on GaN", "family": "amorphous insulators on GaN and silicon carbide", "design": {"channel": "GaN", "host": "Sc", "guest": "Ta", "share": 0.2, "nitrogen": 0}, "what": "one cell of amorphous Sc₀.₈Ta₀.₂O₁.₇", "formula": "Sc32Ta8O68", "method": "Quenched from the melt with the learned potential PET-MAD, which also gave the vibrations, and relaxed with its cell in r²SCAN (our DFT code). The gap with vibrations is from one snapshot, so its difference from the gap at rest is noisy. A gap is at Γ. It passes over one filled level for every 20 anions, and up to as many empty ones that are spread over fewer than ten atoms. Our DFT code is version 0.2.0, and VASP is version 6.6.1, in our patched build r10. PET-MAD gives forces in two ways, as the gradient of its energy and by a quicker direct prediction, which needn't agree with it. This cell was quenched with the gradient, and the glasses in the method's own check against measurements with the direct forces. The optical permittivity is from r²SCAN in VASP.", "check_against_measurements": {"summary": "Barriers for holes were compared with 18 photoemission values from three groups, mostly of simple oxides on GaN. A change of insulator within one group's values was 0.63 eV off, against 1.03 eV for predicting no change, but among the metal oxides alone it was hardly better than predicting no change. Barriers for electrons failed the same check (1.6 eV off, no better than no change), and oxynitrides, the interface's own dipole and the other properties are unchecked.", "properties": {"barrier for holes": {"bar": "missed, with an error in a change of 0.63 eV, where 0.5 was allowed and predicting no change gives 1.03", "least_change_taken_as_resolved": "0.65 eV"}}, "failed": {"barrier for electrons": "an error in a change of 1.63 eV, against a bar of 0.50 and 1.60 for predicting no change"}}, "known_limit": "Against 12 measured cases on GaN and SiC, ten of this method's conduction edges were within about 0.8 eV, as often high as low. MgO's was about 3 eV too low, and that of an oxide of Al and Ti 1.5 eV too high. So a change in the barrier for electrons between insulators was no better than predicting none.", "caveats": ["By our own rule, a cell is partly crystallised if its cations' strongest Bragg peak is over half a perfect crystal's. Glassy ones have 0.15 to 0.4 of it, and some lie between.", "The hybrid's gaps of these glasses can miss those of real films by about 2 eV either way. Silica's is 9.9 eV against a measured 8.9 (Afanas'ev and Stesmans, 2000), and MgO's barriers on GaN are 2.3 eV for holes and 0.1 for electrons, against a measured 1.2 and 2.8 (Supardan and colleagues, 2019)."], "quench_ps": 14.1, "partly_crystallised": false, "density_g_cm3": 4.702, "optical_permittivity_zz": 4.082, "gap_ev": {"r2scan": 4.253, "hse06": 5.388, "dielectric_dependent_pbe0": 6.106, "dielectric_dependent_pbe0_with_vibrations": 5.867}, "cations": {"Sc": {"anions_around": 5.812, "median_bond_angstrom": 2.105}, "Ta": {"anions_around": 5.75, "median_bond_angstrom": 1.982}}, "largest_force_left_ev_angstrom": 0.026, "structure_from_learned_potential": {"lattice_angstrom": [[11.222, 0.0, 0.0], [0.0, 11.222, 0.0], [0.0, 0.0, 11.222]], "sites_fractional": [["O", 0.2885, 0.5165, 0.0454], ["Sc", 0.1815, 0.186, 0.1317], ["O", 0.2552, 0.3508, 0.811], ["O", 0.9637, 0.4107, 0.7432], ["Sc", 0.512, 0.758, 0.6693], ["Sc", 0.5819, 0.8472, 0.3728], ["O", 0.8409, 0.2067, 0.6103], ["O", 0.3394, 0.2378, 0.5036], ["Sc", 0.1138, 0.4472, 0.8717], ["O", 0.2913, 0.0974, 0.265], ["O", 0.3859, 0.8899, 0.6765], ["Ta", 0.3835, 0.6407, 0.3665], ["Sc", 0.6266, 0.7166, 0.9374], ["O", 0.7628, 0.6503, 0.0475], ["O", 0.9687, 0.0535, 0.3976], ["O", 0.5853, 0.1427, 0.5991], ["Sc", 0.0603, 0.7796, 0.8296], ["Sc", 0.2088, 0.8887, 0.6232], ["O", 0.7216, 0.8177, 0.2437], ["O", 0.9219, 0.8911, 0.8503], ["O", 0.3376, 0.2481, 0.0617], ["O", 0.1216, 0.2554, 0.5976], ["O", 0.4014, 0.7993, 0.2916], ["O", 0.5782, 0.3762, 0.4382], ["O", 0.4846, 0.5617, 0.9619], ["Sc", 0.4521, 0.128, 0.1515], ["Ta", 0.7686, 0.9404, 0.833], ["O", 0.6508, 0.749, 0.5414], ["O", 0.0103, 0.2083, 0.1802], ["O", 0.4922, 0.2856, 0.2344], ["O", 0.4341, 0.6856, 0.5264], ["O", 0.8052, 0.347, 0.9765], ["O", 0.1121, 0.7323, 0.6578], ["Sc", 0.2764, 0.3624, 0.6324], ["Sc", 0.5351, 0.473, 0.8099], ["Sc", 0.6889, 0.9876, 0.1301], ["O", 0.805, 0.9553, 0.6536], ["O", 0.929, 0.7924, 0.4652], ["O", 0.6739, 0.5861, 0.8221], ["O", 0.269, 0.7747, 0.0581], ["Sc", 0.0977, 0.7355, 0.3746], ["O", 0.7487, 0.1014, 0.8501], ["Sc", 0.3512, 0.9497, 0.8541], ["Ta", 0.8983, 0.1713, 0.3023], ["O", 0.4396, 0.7921, 0.9139], ["O", 0.4583, 0.376, 0.6768], ["O", 0.6519, 0.8243, 0.7709], ["O", 0.9939, 0.2881, 0.4151], ["Sc", 0.8156, 0.4741, 0.8484], ["Sc", 0.4162, 0.076, 0.5891], ["O", 0.1854, 0.9023, 0.8075], ["Ta", 0.8029, 0.8025, 0.5792], ["Sc", 0.2731, 0.6297, 0.6132], ["Sc", 0.9311, 0.4696, 0.3505], ["O", 0.5538, 0.7259, 0.1065], ["O", 0.2207, 0.3216, 0.2931], ["Sc", 0.0028, 0.5838, 0.6074], ["Sc", 0.458, 0.4232, 0.0948], ["O", 0.109, 0.3292, 0.0114], ["Sc", 0.1757, 0.1908, 0.428], ["O", 0.1286, 0.0119, 0.0684], ["O", 0.5145, 0.3332, 0.9332], ["Sc", 0.9335, 0.6402, 0.1017], ["Ta", 0.3345, 0.6476, 0.9356], ["O", 0.3954, 0.5003, 0.2586], ["O", 0.1585, 0.4991, 0.6554], ["O", 0.9881, 0.7848, 0.22], ["Sc", 0.3653, 0.2423, 0.8855], ["Sc", 0.6769, 0.242, 0.9287], ["O", 0.0482, 0.578, 0.4373], ["O", 0.8232, 0.5952, 0.2721], ["Sc", 0.4332, 0.8535, 0.1092], ["O", 0.6268, 0.1484, 0.0779], ["O", 0.3979, 0.6245, 0.7573], ["O", 0.6211, 0.4761, 0.1694], ["Sc", 0.205, 0.4812, 0.204], ["Sc", 0.3164, 0.9472, 0.366], ["Ta", 0.1257, 0.8576, 0.1175], ["Sc", 0.8722, 0.895, 0.3181], ["Sc", 0.399, 0.3572, 0.3778], ["Sc", 0.657, 0.3295, 0.288], ["O", 0.2407, 0.7762, 0.4803], ["O", 0.7381, 0.9296, 0.439], ["O", 0.8814, 0.4532, 0.5312], ["O", 0.4737, 0.9659, 0.4592], ["Sc", 0.9503, 0.3609, 0.0835], ["O", 0.2243, 0.6394, 0.2852], ["O", 0.6847, 0.3622, 0.7652], ["Sc", 0.6078, 0.3173, 0.6056], ["O", 0.5609, 0.6532, 0.3351], ["O", 0.9606, 0.5211, 0.9579], ["O", 0.0358, 0.7583, 0.0082], ["O", 0.1834, 0.6264, 0.8649], ["Sc", 0.7359, 0.0818, 0.5302], ["O", 0.7386, 0.1822, 0.3756], ["O", 0.8374, 0.3422, 0.2451], ["O", 0.2351, 0.0281, 0.5131], ["O", 0.5324, 0.9707, 0.216], ["Ta", 0.9598, 0.3144, 0.5949], ["O", 0.3971, 0.0094, 0.0182], ["O", 0.8733, 0.6905, 0.6832], ["Ta", 0.6734, 0.6376, 0.2025], ["O", 0.1722, 0.8824, 0.2772], ["O", 0.3229, 0.5001, 0.4809], ["O", 0.7002, 0.89, 0.9828], ["O", 0.0242, 0.4986, 0.1901], ["O", 0.3768, 0.1082, 0.7704], ["O", 0.8419, 0.0366, 0.204]]}, "structure_after_r2scan": {"lattice_angstrom": [[11.083, 0.42, -0.26], [0.42, 11.066, 0.178], [-0.26, 0.178, 11.471]], "sites_fractional": [["O", 0.2669, 0.5192, 0.0324], ["Sc", 0.1757, 0.153, 0.1145], ["O", 0.257, 0.3418, 0.841], ["O", 0.9428, 0.3986, 0.7464], ["Sc", 0.5401, 0.7309, 0.6735], ["Sc", 0.5802, 0.8686, 0.339], ["O", 0.8083, 0.2365, 0.5971], ["O", 0.3404, 0.2368, 0.5175], ["Sc", 0.1369, 0.4478, 0.9252], ["O", 0.298, 0.0965, 0.2458], ["O", 0.409, 0.894, 0.6672], ["Ta", 0.3943, 0.6648, 0.363], ["Sc", 0.6223, 0.7347, 0.9349], ["O", 0.7553, 0.6421, 0.0445], ["O", 0.9231, 0.0449, 0.4279], ["O", 0.5894, 0.1392, 0.5888], ["Sc", 0.0512, 0.7867, 0.8336], ["Sc", 0.24, 0.8665, 0.6046], ["O", 0.7291, 0.8268, 0.2342], ["O", 0.9248, 0.9196, 0.8605], ["O", 0.3368, 0.2646, 0.0775], ["O", 0.1085, 0.2341, 0.6136], ["O", 0.395, 0.8198, 0.2622], ["O", 0.5804, 0.3818, 0.4542], ["O", 0.4725, 0.565, 0.9729], ["Sc", 0.4553, 0.1473, 0.1717], ["Ta", 0.7627, 0.9526, 0.8256], ["O", 0.6927, 0.7042, 0.5785], ["O", 0.0277, 0.1928, 0.207], ["O", 0.4882, 0.2953, 0.2563], ["O", 0.4563, 0.6622, 0.5305], ["O", 0.8039, 0.3482, 0.9824], ["O", 0.1609, 0.706, 0.5907], ["Sc", 0.2708, 0.3019, 0.6753], ["Sc", 0.5193, 0.4764, 0.8176], ["Sc", 0.698, 0.987, 0.1204], ["O", 0.8068, 0.9542, 0.6537], ["O", 0.9377, 0.7669, 0.4687], ["O", 0.6493, 0.6017, 0.8135], ["O", 0.2716, 0.7695, 0.0494], ["Sc", 0.1119, 0.74, 0.3946], ["O", 0.7129, 0.1122, 0.8367], ["Sc", 0.3452, 0.9584, 0.8271], ["Ta", 0.8946, 0.1644, 0.3061], ["O", 0.4323, 0.806, 0.9102], ["O", 0.4372, 0.4055, 0.6674], ["O", 0.6487, 0.838, 0.7721], ["O", 0.9856, 0.2767, 0.4229], ["Sc", 0.8125, 0.4731, 0.853], ["Sc", 0.427, 0.0675, 0.5761], ["O", 0.1906, 0.8839, 0.7771], ["Ta", 0.8186, 0.7985, 0.5823], ["Sc", 0.3167, 0.5678, 0.6139], ["Sc", 0.935, 0.4613, 0.3484], ["O", 0.5539, 0.7465, 0.0998], ["O", 0.2255, 0.3327, 0.3306], ["Sc", 0.0369, 0.5846, 0.5916], ["Sc", 0.431, 0.4316, 0.1015], ["O", 0.0943, 0.2925, 0.0098], ["Sc", 0.1712, 0.2036, 0.4414], ["O", 0.1381, 0.9785, 0.0782], ["O", 0.5048, 0.3356, 0.9369], ["Sc", 0.931, 0.6337, 0.1024], ["Ta", 0.3237, 0.6579, 0.9292], ["O", 0.389, 0.5222, 0.2548], ["O", 0.1736, 0.4657, 0.6357], ["O", 0.9821, 0.7628, 0.224], ["Sc", 0.3756, 0.2187, 0.9149], ["Sc", 0.6724, 0.2497, 0.9385], ["O", 0.0717, 0.5617, 0.4054], ["O", 0.8202, 0.5898, 0.2688], ["Sc", 0.4186, 0.875, 0.0879], ["O", 0.6221, 0.1558, 0.0796], ["O", 0.3972, 0.6333, 0.7637], ["O", 0.6108, 0.4835, 0.1754], ["Sc", 0.1902, 0.5041, 0.2749], ["Sc", 0.2994, 0.9525, 0.3539], ["Ta", 0.1257, 0.8245, 0.1427], ["Sc", 0.8763, 0.8837, 0.3211], ["Sc", 0.3976, 0.3642, 0.3978], ["Sc", 0.6527, 0.342, 0.3027], ["O", 0.2834, 0.7895, 0.4436], ["O", 0.7336, 0.9079, 0.4461], ["O", 0.9052, 0.4705, 0.5264], ["O", 0.4706, 0.9755, 0.4334], ["Sc", 0.9507, 0.3494, 0.0916], ["O", 0.2128, 0.6862, 0.2563], ["O", 0.6722, 0.3689, 0.7776], ["Sc", 0.6108, 0.3124, 0.6177], ["O", 0.5684, 0.675, 0.3323], ["O", 0.9602, 0.5127, 0.9651], ["O", 0.0346, 0.7523, 0.0156], ["O", 0.1729, 0.6296, 0.8494], ["Sc", 0.747, 0.0793, 0.5162], ["O", 0.7247, 0.175, 0.3589], ["O", 0.8339, 0.3351, 0.2463], ["O", 0.2357, 0.026, 0.506], ["O", 0.5359, 0.976, 0.1922], ["Ta", 0.9492, 0.3177, 0.6042], ["O", 0.3748, 0.0394, 0.9881], ["O", 0.9329, 0.7149, 0.7004], ["Ta", 0.668, 0.6375, 0.1939], ["O", 0.1205, 0.9046, 0.2988], ["O", 0.3086, 0.5302, 0.4405], ["O", 0.7082, 0.895, 0.9752], ["O", 0.0256, 0.482, 0.1909], ["O", 0.3626, 0.1299, 0.7511], ["O", 0.8517, 0.0334, 0.2049]]}, "run_times": ["r²SCAN and HSE06 on the channel's crystal in our DFT code (4 atoms): 11 s on 16 vCPUs (Intel Xeon).", "melt and quench of the insulator on the channel with PET-MAD, 10 runs (285 atoms): 604 to 3,430 s each on 16 vCPUs (AMD EPYC, Intel Xeon).", "r²SCAN relaxation of the stack in our DFT code, 10 runs (375 atoms): 436 to 1,107 s each on 16 vCPUs (AMD EPYC, Intel Xeon).", "melt, quench and vibrations of the glass with PET-MAD, on its energy's gradient, 6 runs (108 atoms): 2,922 to 3,204 s each on 4 vCPUs (Intel Xeon).", "r²SCAN relaxation of the glass in our DFT code, 6 runs (108 atoms): 87 to 781 s each on 16 vCPUs (AMD EPYC, Intel Xeon).", "levels of the glass in our DFT code, once with HSE06 and twice with dielectric-dependent PBE0, 6 runs (108 atoms): 212 to 793 s each on 16 vCPUs (AMD EPYC, Intel Xeon)."]}